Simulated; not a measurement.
{"formula": "Ba2Ca(BO3)2", "space_group": "C2/m", "property": "point defect", "of": {"defect": "B vacancy"}, "method": {"name": "HSE06 supercell at one k-point, with the atoms held where r²SCAN left them after a search in PBEsol, and corrected for its size", "program": "VASP 6.6.1, with our DFT code for the band gap and the permittivities, and pydefect 0.10.1 for the correction", "known_error": "This sort of defect wasn't checked systematically, but donors' levels deeper than 0.1 eV were 0.3 eV from measured ones on average, and anion vacancies' 0.5 eV."}, "notes": ["Charges from +3 to −3 were calculated, in a supercell of 66 atoms whose images lie 9.7 Å apart. There, at one mean-value k-point, away from Γ, VASP relaxed 40 defect structures with PBEsol, and then, with r²SCAN, the best at each charge that the defect held. A relaxation stops, often at its first step in the second functional, once it is predicted to gain under 4 meV more in the first or 8 meV in the second, and that gain is counted. One that runs out of steps may have up to 50 meV left. The size correction (after Kumagai and Oba) uses a static permittivity of 10.9 to 13.0 by axis.", "VASP then ran HSE06 on six of the defect's structures and on the perfect cell, with the atoms held. Those are the states that were stable in r²SCAN or might become so, and the hybrid hasn't tested any other charge. The valence-band top is the perfect cell's highest level, moved by r²SCAN's step from its k-point to the true top, and the gap of 5.9 eV is HSE06's by our DFT code.", "At a charge of −1 or above, the vacancy's holes can bond the anions around it in many ways. So further starting structures brought those anions together, or moved one towards the empty site. The most promising new structures, if any, were also relaxed in r²SCAN, and count where it finds them clearly lower. A still lower one isn't ruled out.", "Only the nearest neighbours are listed, so longer bonds may be left out.", "The remaining notes are on the crystal's structure and ground state.", "The gap in r²SCAN is typically 20 to 30% too narrow, by our tests."], "caution": "Some of these results are doubtful; see the notes after them.", "values": {"host_band_gap_eV": 5.9, "stable_charges": [2, 1, -1, -3], "transition_levels": [{"charges": "+2/+1", "above_valence_band_eV": 0.52, "below_conduction_band_eV": 5.38}, {"charges": "+1/-1", "above_valence_band_eV": 2.26, "below_conduction_band_eV": 3.63}, {"charges": "-1/-3", "above_valence_band_eV": 2.94, "below_conduction_band_eV": 2.96}]}, "structure": {"cell": {"a": 9.674, "b": 5.446, "c": 6.64, "beta": 119.52}, "sites": [["Ba", "4i", 0.2115, 0, 0.6843], ["Ca", "2a", 0, 0, 0], ["B", "4i", 0.4371, 0, 0.2449], ["O", "4i", 0.2771, 0, 0.1763], ["O", "8j", 0.0176, 0.2805, 0.2733]], "relaxed_in": "r²SCAN", "starting_structure": "a measured one from the Crystallography Open Database"}, "ground_state": {"method": "r²SCAN", "program": "our DFT code", "energy_above_hull_meV_per_atom": 0, "magnetic_order": "none"}, "notes_on_the_results": {"notes": ["A hybrid can put a charge's structures and spins in another order than r²SCAN does, and tends to favour bonds between anions. So any other one that r²SCAN had relaxed was to be repeated too, if by r²SCAN's differences of energy it would come within 0.2 eV of being stable in HSE06, within 0.5 eV at a charge that HSE06 hadn't yet run, or within 0.8 eV where it has more such bonds than r²SCAN's choice. That added two runs, at a charge of +2 and +1. For the charge of +2, another structure lies 0.06 eV below the first one that HSE06 ran, and takes its place. r²SCAN had put it about as low as its own choice.", "As the Fermi level rises through the gap, the defect's charge goes from +2 to +1, then −1, then −3. (+2/+1) lies 0.52 eV above the valence-band top and 5.38 eV below the conduction-band bottom. (+1/−1) lies 2.26 eV above the valence-band top and 3.63 eV below the conduction-band bottom. It takes more than one electron at once (negative U), and there the charge 0 lies 0.24 eV higher. (−1/−3) lies 2.94 eV above the valence-band top and 2.96 eV below the conduction-band bottom. It takes more than one electron at once (negative U), and there the charge −2 lies 0.25 eV higher.", "Counting from the valence-band top, the study from r²SCAN's energies, in the same gap, has (+2/+1) at 0.57 eV; (+1/−1) at 2.15 eV; (−1/−3) at 2.89 eV.", "At a charge of −3, one Ba atom nearby moves 1.4 Å towards the site, and then has 9 O at 2.55 to 3.02 Å. At a charge of −1, its 3 nearest O (at first 1.39 Å away) move by up to 0.8 Å outwards and 0.3 Å inwards, and two O have formed a bond of 1.50 Å. At a charge of +1, one O atom nearby moves 1.3 Å, into the empty site, and then has 2 O at 1.46 Å. At a charge of +2, with one unpaired electron and 97% of the atoms' spin on three O, one O atom nearby moves 1.3 Å, into the empty site, and then has 2 O at 1.36 Å.", "At a charge of +2, HSE06 leaves a force of 1.1 eV/Å, net of any in the perfect cell, on an atom, so that state might gain up to some tenths of an eV by relaxing.", "In the study in r²SCAN, the last hole at a charge of +2 is bound hardly more deeply, if at all, than one that traps itself in the perfect crystal, which gains 0.69 eV with its self-interaction avoided. So it may belong or pass to the host, and that charge may not be stable. HSE06 often makes so wide a gap too narrow, by a few tenths of an eV or, in the widest, by over 2 eV, so levels may lie further from one edge or both than is given, and one just inside the true gap may be missed."]}, "run_times": {"this_property": ["Our DFT code, r²SCAN single point (11 atoms, 60 k-points): 13 s on 4 vCPUs (AMD EPYC).", "Our DFT code, HSE06 single point (11 atoms, 36 k-points): 19 s on 16 vCPUs (AMD EPYC).", "Our DFT code, r²SCAN single point with band energies (11 atoms, 135 k-points, bands at 4 k-points): 17 s on 4 vCPUs (AMD EPYC).", "Our DFT code, r²SCAN DFPT Γ-point phonons, permittivity and Born charges with their ground state (11 atoms, 60 k-points, further k-points of its own for the field's response): 18 s on 16 vCPUs (AMD EPYC).", "pydefect, finite-size charge corrections, 52 runs: 2 to 4 s each on 4 vCPUs (AMD EPYC), summing to 2.1 min.", "Its runs, timed or not, include those on the perfect crystal, and the semilocal search for the defect's structures."]}}